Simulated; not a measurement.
{"material": "amorphous SiO₂/largely crystalline HfO₂ with an oxide layer of 75% V and 25% Sn", "family": "dipole layers between amorphous silica and largely crystalline hafnia", "design": {"dopant": "Sn", "codopant": "V", "share": 75}, "added_cations_1e14_per_cm2": {"Sn": 1.81, "V": 5.44}, "method": "Learned potentials made this structure. NEP89 quenched the two films, and PET-MAD relaxed them, and then, with every mass set to 25 u, melted the middle of the stack at 5000 K, held it at 3200 K for 4.5 ps, cooled it to 1400 K in 9 ps and then to 100 K, and relaxed it. r²SCAN at 500 eV (PAW, Γ point, dipole correction) then relaxed it for up to 12 steps, towards 0.12 eV/Å. Atoms tagged 0 stayed where the potentials put them, and those tagged 2 moved as one body. The undoped stacks' and crystalline oxides' values were calculated beforehand in the DFT code, with the same PAW files. A threshold shift is the vacuum step of a blank, which is the same stack with a layer of HfO₂, less this stack's.", "check_against_measurements": "This method missed its check: for six elements, differences between mean shifts were 0.32 V off, where 0.25 was allowed and predicting no change gives 0.44. That supports a large change's direction, and not its size. The other quantities are unchecked. No measured shift was compared for Sn. No measured shift was compared for V.", "limits": "There is no silicon channel, gate metal or fixed charge, and the layer was put at the interface by hand. The potentials have no explicit long-range electrostatics. PET-MAD's energies favour large dipoles more than r²SCAN's do, so it probably exaggerates differences between layers. The slab's free faces can set its gap. The melt's height is fixed by an assumed volume for each oxide, which the added thickness mostly repeats.", "note": "This is one small glass. Its step scatters from glass to glass by 0.6 to 1.2 V, depending on the layer, so only the mean of many is a prediction. A state's shares are as the DFT code divides it among the atoms, and another division would give other shares.", "zero_of_the_shifts": "The blank only adds HfO₂ to HfO₂, which should shift nothing, yet its vacuum step lies 0.26 ± 0.05 V from that of the stack with no layer, for an unknown cause. So the zero of these shifts is unsure by about that much, and those from the blank were mostly more negative than the measured ones. This layer's mean shift is negative from the blank and positive from the stack with no layer, so the calculation doesn't show which way it moves a threshold.", "threshold_shift_of_all_cells_V": {"mean": -0.144, "standard_error": 0.078, "cells": 119, "mean_from_the_stack_with_no_layer": 0.134}, "r2SCAN": {"vacuum_step_hafnia_less_silica_eV": -2.196, "slab_gap_eV": 1.247, "highest_filled_state_shares": {"O": 0.96, "Si": 0.0, "Hf": 0.01, "V": 0.0, "Sn": 0.02}, "lowest_empty_state_shares": {"O": 0.22, "Si": 0.0, "Hf": 0.03, "V": 0.75, "Sn": 0.0}, "threshold_shift_V": 1.422, "largest_force_left_eV_per_angstrom": 0.047, "dopants": {"Sn": {"effective_coordination_number": 5.22, "oxygen_bond_angstrom": 2.035, "share_of_its_oxygens_on_Si": 0.27, "share_of_its_oxygens_on_Hf": 0.27}, "V": {"effective_coordination_number": 4.34, "oxygen_bond_angstrom": 1.762, "share_of_its_oxygens_on_Si": 0.15, "share_of_its_oxygens_on_Hf": 0.58}}, "Si_O_Si_bridges": 44, "oxygens_on_one_Si": 8, "O_O_bonds": 0}, "structure_from_the_learned_potentials": {"cell_angstrom": [10.5, 10.5, 30.0], "elements": "O O O O O O Si O O O O Si O Si O O O O O O Si Si O O O Si O O Si Si O O Si O O O Si Si O O O Si O Si O Si O O O O O Si Si Si O O Si Si O Si O Si O Si O O O Si O O O Si O O O Hf O O O Hf Hf Hf O O O Hf Hf O O O O O O O O O O O Hf O O Hf O Hf O Hf O O Hf Hf O O Hf O O Hf Hf Hf O O O O O Hf Hf Hf O O O O O O Hf O O O Hf Hf O O Hf Hf O O V O V O O O V O O V O O O Sn O O O O V O Sn O O O V O O", "tags": "100011010110110101000100011010111101001101001011100110001101101100100010121122221211212212122221111112212112212121122112222121111212211211122212111111111111111111111111111", "positions_angstrom": [[10.49, 5.238, 12.398], [0.661, 9.747, 8.245], [6.392, 0.08, 5.98], [7.056, 6.276, 7.87], [9.116, 1.157, 11.862], [6.552, 4.449, 9.694], [3.548, 4.322, 8.492], [0.715, 0.68, 13.329], [1.014, 5.761, 5.622], [4.47, 1.434, 13.232], [4.941, 9.179, 10.471], [2.032, 4.522, 5.921], [1.185, 7.579, 13.049], [6.467, 9.426, 10.028], [0.21, 8.219, 6.127], [8.608, 2.119, 9.527], [8.786, 9.761, 6.97], [3.63, 5.425, 9.643], [6.623, 9.384, 8.394], [3.448, 2.837, 9.139], [7.683, 5.137, 8.801], [3.686, 8.608, 11.327], [4.848, 4.446, 7.523], [6.923, 8.059, 6.045], [3.56, 4.6, 5.269], [10.365, 5.967, 9.539], [4.969, 4.514, 11.764], [0.083, 6.417, 8.034], [1.668, 10.001, 9.559], [8.781, 2.547, 7.994], [3.928, 7.023, 11.645], [2.45, 4.784, 11.903], [4.06, 6.456, 16.153], [7.242, 8.105, 16.368], [0.452, 0.403, 5.867], [0.748, 2.737, 11.767], [10.4, 6.648, 6.423], [6.131, 1.59, 6.548], [0.658, 4.607, 9.937], [9.098, 7.465, 12.562], [1.228, 3.154, 5.472], [0.973, 4.278, 11.516], [7.602, 1.926, 7.107], [0.953, 1.858, 6.433], [0.308, 7.114, 10.591], [5.069, 4.354, 5.916], [8.781, 5.782, 9.791], [2.337, 8.779, 10.41], [7.172, 2.93, 11.642], [2.431, 1.623, 7.043], [10.278, 2.245, 7.487], [0.242, 1.206, 11.899], [7.909, 1.649, 10.92], [3.51, 1.493, 8.235], [5.62, 2.829, 5.596], [5.017, 1.381, 7.701], [7.505, 7.327, 12.057], [6.511, 4.386, 11.325], [8.871, 6.285, 5.937], [3.757, 5.463, 11.266], [0.831, 0.406, 10.605], [7.275, 6.494, 6.278], [7.32, 8.194, 10.69], [0.047, 6.85, 12.17], [2.263, 4.556, 7.533], [8.531, 4.134, 7.863], [6.935, 0.392, 10.582], [10.399, 9.663, 6.8], [6.222, 5.468, 5.524], [3.064, 0.186, 9.044], [6.999, 3.391, 15.777], [7.186, 9.444, 6.859], [4.177, 3.756, 20.321], [4.033, 10.193, 24.718], [2.447, 1.412, 19.113], [9.308, 8.033, 20.597], [9.27, 2.547, 22.717], [7.529, 7.753, 24.673], [7.535, 10.196, 24.721], [5.78, 3.794, 24.301], [6.007, 2.767, 20.482], [7.532, 1.136, 23.196], [5.303, 10.185, 15.041], [7.634, 1.394, 21.006], [4.031, 2.5, 24.668], [0.516, 0.107, 19.238], [4.036, 6.38, 23.195], [9.282, 0.016, 22.907], [3.843, 5.413, 17.366], [4.03, 4.944, 24.726], [6.19, 8.927, 18.806], [2.276, 2.54, 22.716], [0.536, 4.94, 24.731], [9.277, 7.794, 22.715], [5.784, 0.017, 22.904], [1.97, 6.632, 19.227], [9.143, 1.49, 18.894], [4.187, 9.276, 20.617], [2.269, 2.783, 20.596], [7.608, 6.652, 20.984], [9.624, 4.169, 19.098], [5.785, 9.046, 24.293], [5.778, 2.544, 22.713], [3.727, 5.476, 19.264], [7.53, 4.945, 24.73], [7.547, 10.472, 19.366], [2.666, 6.48, 15.278], [0.526, 2.498, 24.671], [9.279, 3.795, 24.305], [5.886, 7.813, 20.505], [5.784, 5.265, 22.911], [3.746, 1.312, 21.099], [7.532, 6.384, 23.201], [1.898, 4.26, 19.188], [7.608, 4.001, 20.962], [2.286, 9.042, 24.294], [0.536, 6.378, 23.198], [0.158, 0.282, 15.187], [0.504, 9.187, 20.86], [2.292, 7.789, 22.709], [7.525, 2.502, 24.674], [4.039, 7.751, 24.666], [9.284, 5.268, 22.919], [2.228, 8.076, 20.602], [4.032, 1.131, 23.193], [9.249, 2.757, 20.573], [0.992, 0.525, 17.229], [7.536, 9.131, 20.895], [9.324, 9.436, 19.026], [0.541, 7.748, 24.665], [7.971, 5.784, 14.683], [2.284, 5.262, 22.908], [9.283, 9.047, 24.299], [7.082, 0.455, 17.336], [2.989, 2.624, 16.893], [0.534, 10.189, 24.724], [7.72, 5.298, 19.282], [7.998, 2.172, 17.052], [3.957, 6.759, 20.991], [2.28, 0.014, 22.905], [0.531, 1.13, 23.198], [2.282, 3.794, 24.301], [3.596, 9.391, 12.755], [5.785, 7.793, 22.709], [2.74, 1.07, 16.959], [2.741, 0.625, 15.252], [1.264, 7.463, 14.827], [4.32, 7.935, 16.718], [0.522, 6.623, 21.131], [5.311, 5.797, 15.326], [6.895, 5.119, 15.766], [6.947, 3.248, 18.724], [9.488, 1.758, 15.905], [0.478, 5.275, 19.786], [0.475, 4.077, 21.109], [5.768, 6.083, 19.352], [6.849, 8.008, 13.349], [5.762, 9.308, 16.805], [2.294, 9.534, 19.195], [4.154, 0.136, 17.709], [9.518, 6.502, 19.243], [5.587, 0.924, 19.598], [4.02, 0.132, 13.996], [10.233, 6.947, 15.252], [8.31, 7.871, 14.769], [0.504, 1.478, 20.877], [9.232, 9.595, 14.806], [7.511, 5.505, 17.293], [3.908, 0.199, 19.628], [7.198, 5.738, 11.9], [1.375, 8.985, 15.424]]}, "structure_after_r2SCAN": {"cell_angstrom": [10.5, 10.5, 30.0], "elements": "O O O O O O Si O O O O Si O Si O O O O O O Si Si O O O Si O O Si Si O O Si O O O Si Si O O O Si O Si O Si O O O O O Si Si Si O O Si Si O Si O Si O Si O O O Si O O O Si O O O Hf O O O Hf Hf Hf O O O Hf Hf O O O O O O O O O O O Hf O O Hf O Hf O Hf O O Hf Hf O O Hf O O Hf Hf Hf O O O O O Hf Hf Hf O O O O O O Hf O O O Hf Hf O O Hf Hf O O V O V O O O V O O V O O O Sn O O O O V O Sn O O O V O O", "tags": "100011010110110101000100011010111101001101001011100110001101101100100010121122221211212212122221111112212112212121122112222121111212211211122212111111111111111111111111111", "positions_angstrom": [[10.423, 5.1, 12.379], [0.661, 9.747, 8.245], [6.392, 0.08, 5.98], [7.056, 6.276, 7.87], [9.077, 1.084, 11.832], [6.543, 4.407, 9.656], [3.548, 4.322, 8.492], [0.608, 0.532, 13.328], [1.014, 5.761, 5.622], [4.341, 1.33, 13.297], [4.922, 9.086, 10.461], [2.032, 4.522, 5.921], [1.075, 7.423, 13.117], [6.443, 9.374, 10.015], [0.21, 8.219, 6.127], [8.59, 2.084, 9.52], [8.786, 9.761, 6.97], [3.605, 5.431, 9.637], [6.623, 9.384, 8.394], [3.448, 2.837, 9.139], [7.683, 5.137, 8.801], [3.645, 8.518, 11.276], [4.848, 4.446, 7.523], [6.923, 8.059, 6.045], [3.56, 4.6, 5.269], [10.36, 5.909, 9.521], [4.914, 4.426, 11.722], [0.083, 6.417, 8.034], [1.678, 9.965, 9.534], [8.781, 2.547, 7.994], [3.871, 6.951, 11.671], [2.394, 4.704, 11.867], [3.892, 6.2, 16.128], [7.103, 7.879, 16.342], [0.452, 0.403, 5.867], [0.734, 2.628, 11.776], [10.4, 6.648, 6.423], [6.131, 1.59, 6.548], [0.599, 4.51, 9.91], [9.029, 7.323, 12.542], [1.228, 3.154, 5.472], [0.925, 4.169, 11.483], [7.602, 1.926, 7.107], [0.953, 1.858, 6.433], [0.33, 7.009, 10.618], [5.069, 4.354, 5.916], [8.774, 5.776, 9.799], [2.333, 8.694, 10.322], [7.117, 2.857, 11.612], [2.431, 1.623, 7.043], [10.278, 2.245, 7.487], [0.2, 1.105, 11.889], [7.873, 1.589, 10.89], [3.51, 1.493, 8.235], [5.62, 2.829, 5.596], [5.017, 1.381, 7.701], [7.445, 7.236, 12.012], [6.456, 4.307, 11.276], [8.871, 6.285, 5.937], [3.707, 5.398, 11.256], [0.831, 0.308, 10.624], [7.275, 6.494, 6.278], [7.296, 8.14, 10.672], [-0.023, 6.711, 12.167], [2.263, 4.556, 7.533], [8.531, 4.134, 7.863], [6.891, 0.335, 10.584], [10.399, 9.663, 6.8], [6.222, 5.468, 5.524], [3.064, 0.186, 9.044], [6.817, 3.142, 15.713], [7.186, 9.444, 6.859], [3.971, 3.511, 20.281], [3.829, 9.949, 24.657], [2.28, 1.178, 19.045], [9.092, 7.782, 20.532], [9.065, 2.302, 22.655], [7.325, 7.509, 24.611], [7.331, 9.952, 24.66], [5.576, 3.55, 24.239], [5.787, 2.499, 20.435], [7.328, 0.891, 23.134], [5.153, 9.989, 15.022], [7.436, 1.144, 20.959], [3.826, 2.256, 24.606], [0.28, -0.139, 19.18], [3.831, 6.136, 23.133], [9.078, -0.228, 22.846], [3.704, 5.138, 17.33], [3.825, 4.699, 24.665], [5.99, 8.676, 18.753], [2.071, 2.296, 22.654], [0.331, 4.696, 24.669], [9.073, 7.55, 22.654], [5.58, -0.227, 22.842], [1.768, 6.39, 19.163], [8.94, 1.234, 18.848], [3.978, 9.01, 20.541], [2.076, 2.534, 20.546], [7.411, 6.403, 20.925], [9.424, 3.91, 19.049], [5.58, 8.801, 24.232], [5.574, 2.299, 22.651], [3.526, 5.219, 19.218], [7.326, 4.701, 24.669], [7.336, 10.222, 19.322], [2.469, 6.229, 15.308], [0.321, 2.254, 24.61], [9.075, 3.551, 24.244], [5.673, 7.57, 20.444], [5.58, 5.02, 22.849], [3.552, 1.07, 21.043], [7.328, 6.139, 23.139], [1.698, 4.006, 19.151], [7.394, 3.748, 20.915], [2.082, 8.798, 24.232], [0.332, 6.133, 23.137], [-0.006, 0.068, 15.147], [0.301, 8.925, 20.788], [2.087, 7.545, 22.647], [7.32, 2.258, 24.612], [3.835, 7.507, 24.605], [9.079, 5.024, 22.857], [2.048, 7.842, 20.537], [3.828, 0.887, 23.132], [9.029, 2.514, 20.519], [0.788, 0.337, 17.198], [7.326, 8.879, 20.847], [9.113, 9.179, 18.974], [0.336, 7.504, 24.604], [7.797, 5.54, 14.641], [2.08, 5.018, 22.847], [9.079, 8.802, 24.237], [6.882, 0.206, 17.3], [2.775, 2.431, 16.85], [0.329, 9.945, 24.662], [7.504, 5.04, 19.229], [7.801, 1.921, 17.0], [3.745, 6.506, 20.939], [2.076, -0.23, 22.843], [0.327, 0.886, 23.136], [2.077, 3.55, 24.239], [3.481, 9.32, 12.695], [5.581, 7.548, 22.647], [2.53, 0.876, 16.934], [2.584, 0.391, 15.247], [1.096, 7.251, 14.877], [4.16, 7.676, 16.702], [0.317, 6.367, 21.065], [5.133, 5.564, 15.266], [6.708, 4.864, 15.698], [6.756, 2.994, 18.688], [9.281, 1.501, 15.868], [0.273, 5.039, 19.737], [0.263, 3.841, 21.062], [5.563, 5.839, 19.32], [6.766, 7.867, 13.322], [5.6, 9.051, 16.746], [2.086, 9.318, 19.146], [3.958, -0.084, 17.678], [9.318, 6.243, 19.184], [5.394, 0.672, 19.564], [3.883, -0.009, 13.979], [10.055, 6.715, 15.262], [8.178, 7.632, 14.752], [0.309, 1.232, 20.808], [9.099, 9.36, 14.759], [7.281, 5.261, 17.243], [3.688, -0.046, 19.529], [7.135, 5.655, 11.854], [1.2, 8.765, 15.5]]}, "run_times": ["melt and quench of 2 cells with the learned potential PET-MAD, 64 runs (171 atoms): 2,137 to 6,844 s each on 4 vCPUs (AMD EPYC, Intel Xeon).", "r²SCAN relaxation, 128 runs (171 atoms): 112 to 1,856 s each on 16 vCPUs (AMD EPYC, Intel Xeon).", "HSE06 single point, 4 runs (171 atoms): 634 to 1,281 s each on 16 vCPUs (AMD EPYC, Intel Xeon)."]}